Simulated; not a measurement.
{"formula": "BaMgB2O5", "space_group": "P2_1/c", "property": "band gap under pressure", "method": {"name": "r²SCAN, from cells of slightly less and more volume with the shape and atoms relaxed, at 0 K", "program": "dft", "known_error": "In our tests of r²SCAN on nine mostly stiff crystals without moments, the gap's dE/d ln V was on average 1.0 eV from the measured one and its dE/dP 7 meV per GPa, though a soft crystal's error per GPa can be many times that."}, "notes": ["The remaining notes are on the crystal's structure and ground state.", "The gap in r²SCAN is typically 20 to 30% too narrow, by our tests."], "structure": {"cell": {"a": 6.956, "b": 5.404, "c": 12.137, "beta": 103.75}, "sites": [["Ba", "4e", 0.1749, 0.1073, 0.1834], ["Mg", "4e", 0.3535, 0.5916, 0.3963], ["B", "4e", 0.2087, 0.0914, 0.4393], ["B", "4e", 0.369, 0.6386, 0.1202], ["O", "4e", 0.1528, 0.1811, 0.8947], ["O", "4e", 0.1655, 0.6203, 0.8785], ["O", "4e", 0.3192, 0.08, 0.5535], ["O", "4e", 0.3624, 0.6214, 0.2301], ["O", "4e", 0.4146, 0.6513, 0.5697]], "relaxed_in": "r²SCAN", "starting_structure": "a guess, made by putting other elements into another crystal's structure, and relaxing or resizing it with learned potentials"}, "values": {"gap_slope_with_pressure_meV_per_GPa": 91.2, "gap_slope_with_log_volume_eV": -6.04, "least_direct_gap_slope_with_log_volume_eV": -5.94, "hydrostatic_bulk_modulus_GPa": 66.2}, "ground_state": {"method": "r²SCAN", "program": "dft", "energy_above_hull_meV_per_atom": 0, "band_gap_eV": 5.35, "magnetic_order": "none"}, "notes_on_the_results": {"notes": ["With 2% less and more volume (steps of 0.02 in ln V), and the shape and atoms relaxed, the pressure changes by +1.37 and −1.28 GPa, which is a bulk modulus of 66.2 GPa. Each 1% of volume changes a by 0.69%, b by 0.17% and c by 0.12%, and the angles too.", "The r²SCAN gap changes by +124 meV when squeezed and by −117 meV when stretched, so dE/d ln V is −6.04 eV and dE/dP is 91.2 meV per GPa.", "The least direct gap changes by +122 meV when squeezed and by −116 meV when stretched, so its dE/d ln V is −5.94 eV and its dE/dP is 89.7 meV per GPa."]}, "run_times": {"this_property": ["r²SCAN relaxation in a fixed cell, 7 runs (36 atoms, 105 k-points): from 16 s (3 steps) to 91 s (7 steps) on 16 vCPUs, summing to 6.0 min.", "r²SCAN single point with band energies, 3 runs (36 atoms, 24 k-points): from 7 s (bands at 31 k-points) to 34 s (bands at 34 k-points) on 16 vCPUs, summing to 66 s.", "Together these used 1.9 vCPU-hours."]}}